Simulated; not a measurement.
{"formula": "La6MgSn", "space_group": "P4/mmm", "property": "magnetic moments under pressure", "method": {"name": "r²SCAN, from cells of slightly less and more volume with the shape and atoms relaxed, at 0 K", "program": "dft", "known_error": "In our tests of r²SCAN on three strongly magnetic metals, the net moment's fall with pressure was within 12% of the measured one in two of them, but three times too small in YFe₂, and in 29 crystals whose d ln m/d ln V was 1 or more, another meta-GGA found no magnetic order in half, and typically differed by a factor of two in the rest."}, "notes": ["The values leave out spin–orbit coupling."], "caution": "The crystal's structure or ground state is in some doubt; see the notes after the results.", "structure": {"cell": {"a": 5.094, "c": 10.181}, "sites": [["La", "1a", 0, 0, 0], ["La", "1b", 0, 0, 0.5], ["La", "4i", 0, 0.5, 0.2557], ["Mg", "1c", 0.5, 0.5, 0], ["Sn", "1d", 0.5, 0.5, 0.5]], "relaxed_in": "r²SCAN", "starting_structure": "a calculated one from the Alexandria database"}, "values": {"log_moment_slope_with_log_volume": 9.73, "hydrostatic_bulk_modulus_GPa": 34.5}, "ground_state": {"method": "r²SCAN", "program": "dft", "energy_above_hull_meV_per_atom": 31, "magnetic_order": "ferromagnetic", "kind_of_order_is_decided_in_this_method": false}, "notes_on_the_results": {"notes": ["With 2% less and more volume (steps of 0.02 in ln V), and the shape and atoms relaxed, in the same magnetic order, the pressure changes by +0.72 and −0.66 GPa, which is a bulk modulus of 34.5 GPa. Each 1% of volume changes a by 0.32% and c by 0.36%.", "The integral of the spin density's size, which is 0.14 μB per atom, changes by −17.42% when squeezed and by +21.49% when stretched, so d ln m/d ln V is 9.73. The net moment changes by +0.035 and −0.071 μB per formula unit.", "The remaining notes are on the crystal's structure and ground state.", "The magnetic order is undecided, since a rougher run with opposed spins, which are slight within the atomic spheres, ended near or below parallel spins and wasn't followed up. DFT often gives a metal weak moments that the real one lacks, so this one's may not be real."]}, "run_times": {"this_property": ["r²SCAN relaxation in a fixed cell, 7 runs (8 atoms, 384 k-points, spin-polarised): from 19 s (1 step) to 1.8 min (3 steps) on 16 vCPUs, summing to 4.8 min."]}}